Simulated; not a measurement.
{"formula": "Li2SnSe3", "space_group": "Cc", "property": "point defect", "of": {"defect": "Se vacancy", "site": ["Se", "4a", 0.1235, 0.0972, 0.3746]}, "method": {"name": "DD-RSH-CAM supercell at one k-point, with the atoms held where r²SCAN+rVV10 left them after a search in PBEsol, and corrected for its size", "program": "VASP 6.6.1, with our DFT code for the band gap and the permittivities, and pydefect 0.10.1 for the correction", "known_error": "Seven anion vacancies' levels were 0.2 eV from measured ones on average."}, "notes": ["Only the nearest neighbours are listed, so longer bonds may be left out.", "The remaining notes are on the crystal's structure and ground state.", "The gap in r²SCAN+rVV10 is typically 20 to 30% too narrow, by our tests."], "caution": "Some of these results are doubtful; see the notes after them.", "values": {"host_band_gap_eV": 2.88, "stable_charges": [2, 1, 0], "further_charges_may_be_stable": true, "transition_levels": [{"charges": "+2/+1", "above_valence_band_eV": 0.73, "below_conduction_band_eV": 2.15}, {"charges": "+1/0", "above_valence_band_eV": 0.98, "below_conduction_band_eV": 1.9}]}, "structure": {"cell": {"a": 12.522, "b": 7.21, "c": 7.826, "beta": 120.98}, "sites": [["Li", "4a", 0, 0.0658, 0], ["Li", "4a", 0.1739, 0.4123, 0.5264], ["Sn", "4a", 0.3172, 0.0852, -0.0068], ["Se", "4a", 0.1235, 0.0972, 0.3746], ["Se", "4a", 0.2921, 0.4174, 0.897], ["Se", "4a", 0.4575, 0.0797, 0.3828]], "relaxed_in": "r²SCAN+rVV10", "starting_structure": "a measured one from the Crystallography Open Database"}, "ground_state": {"method": "r²SCAN+rVV10", "program": "our DFT code", "energy_above_hull_meV_per_atom": 0, "magnetic_order": "none"}, "notes_on_the_results": {"notes": ["Charges from +2 to 0 were calculated, in a supercell of 48 atoms whose images lie 10.6 Å apart. There, at one mean-value k-point, away from Γ, VASP relaxed nine defect structures with PBEsol, and then, with r²SCAN+rVV10, the best at each charge that the defect held. A relaxation stops, often at its first step in the second functional, once it is predicted to gain under 4 meV more in the first or 8 meV in the second, and that gain is counted. One that runs out of steps may have up to 50 meV left. The size correction (after Kumagai and Oba) uses a static permittivity of 7.1 to 9.6 by axis. Of two sites it is on the one that is lowest at a charge of +2, by 0.06 eV in PBEsol. Its other charges were started only there, and on another site its levels may differ.", "VASP then ran DD-RSH-CAM on three of the defect's structures and on the perfect cell, with the atoms held. Those are the states that were stable in r²SCAN or might become so, and the hybrid hasn't tested any other charge. The valence-band top is the perfect cell's highest level, moved by r²SCAN's step from its k-point to the true top, and the gap of 2.9 eV is DD-RSH-CAM's by our DFT code. These values leave out spin–orbit coupling, which narrows the ground state's gap by 0.07 eV. DD-RSH-CAM's share of exact exchange falls from 100% at short range to 19% at long range, which is the inverse of the crystal's electronic permittivity, and is half way between at 0.4 Å.", "As the Fermi level rises through the gap, the defect's charge goes from +2 to +1, then 0. (+2/+1) lies 0.73 eV above the valence-band top and 2.15 eV below the conduction-band bottom. (+1/0) lies 0.98 eV above the valence-band top and 1.90 eV below the conduction-band bottom. No negative state was found to be stable in the gap.", "Counting from the valence-band top, the study from r²SCAN+rVV10's energies, in HSE06's gap of 2.2 eV, has (+2/+1) at 0.15 eV; (+1/0) at 0.44 eV. That puts (+2/+1) 2.06 eV and (+1/0) 1.77 eV below HSE06's conduction-band bottom.", "At a charge of +2, one Li atom nearby moves 1.2 Å away from the site, and then has 4 Se at 2.51 to 2.73 Å. At a charge of +1, with one unpaired electron and 63% of the atoms' spin on one Sn and one Se, one Li atom nearby moves 1.1 Å away from the site, and then has 4 Se at 2.49 to 2.72 Å. At a charge of 0, one Li atom nearby moves 1.1 Å away from the site, and then has 4 Se at 2.49 to 2.71 Å.", "It didn't settle on every site, so a lower one may have been missed. No run was made at a negative charge, since the search stops where PBEsol shows no level of the defect's own for more electrons, so such a state isn't ruled out.", "In the study in r²SCAN, the last hole at a charge of +2 is bound hardly more deeply, if at all, than one that traps itself in the perfect crystal, which gains 0.15 eV with its self-interaction avoided. So it may belong or pass to the host, and that charge may not be stable."]}, "run_times": {"this_property": ["Our DFT code, r²SCAN DFPT permittivity and Born charges with their ground state (12 atoms, 48 k-points, further k-points of its own for the field's response): 75 s on 16 vCPUs (AMD EPYC).", "Our DFT code, RPA@r²SCAN dielectric matrix at one q-point with its ground state (12 atoms, 3 k-points, 1,264 empty bands, 150 eV screening cutoff): 51 s on 16 vCPUs (AMD EPYC).", "Our DFT code, DD-RSH-CAM single point (12 atoms, 36 k-points): 62 s on 16 vCPUs (AMD EPYC).", "Our DFT code, r²SCAN single point, 2 runs (12 atoms): 12 s (36 k-points) and 18 s (5×5×5 k-mesh) on 4 vCPUs (AMD EPYC 9R45).", "Our DFT code, r²SCAN single point with band energies, 3 runs (12 atoms): from 23 s (36 k-points, bands at 5 k-points) to 43 s (36 k-points, bands at 75 k-points) on 4 vCPUs (Intel Xeon), summing to 99 s.", "Our DFT code, HSE06 single point (12 atoms, 36 k-points): 84 s on 16 vCPUs (Intel Xeon).", "Our DFT code, r²SCAN DFPT Γ-point phonons, permittivity and Born charges with their ground state (12 atoms, 48 k-points, further k-points of its own for the field's response): 95 s on 16 vCPUs (AMD EPYC).", "pydefect, finite-size charge corrections, 10 runs: 1 to 3 s each on 4 vCPUs, summing to 19 s.", "Its runs, timed or not, include those on the perfect crystal, and the semilocal search for the defect's structures."]}}